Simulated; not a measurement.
{"formula": "TbCoC2", "space_group": "Amm2", "property": "orbital make-up of the electronic states", "method": {"name": "r²SCAN, with Löwdin's projections of the states", "program": "our DFT code", "known_error": "In our tests on 61 crystals, our DFT code and VASP agreed within 0.05 eV on a centre and 1 point on a share nine times in ten, but another choice of orbitals often changes a share by 10 to 60% of itself, and typically moves a centre by 0.1 eV, or by 0.3 for an early metal's d and 0.7 for a metal's p."}, "notes": ["Our DFT code projects the states on free atoms' orbitals, made orthogonal by Löwdin's method, and our own script averages over energy, so counts and shares are approximate.", "A shell's centre is the mean energy of the middle 80% of its filled states, over all its element's atoms, and its marks are the means around their 10% and 90% points. Its count includes its share of the bonds, so a formally empty shell has one too.", "Energies are from the Fermi level, and states are counted down to −12 eV, or −17 for Tb 5d and C 2p. A shell may have gaps between its marks, so its centre is a mean and needn't be a level. Weight in a distant band can pull a mark far out, and the centre too.", "Densities of states are of both spins, and are converged to about 5%, except beside narrow peaks and in dips. Those at the Fermi level are averaged over about 0.1 eV, so beside a steep edge they take in its tail.", "The rest of the states lies in shells that aren't named, such as most elements' outer s, or in no orbital, as between the atoms. Most metals' empty p shells aren't projected on, so their neighbours' counts and shares take in part of that weight.", "The d shell of Tb is wide enough to take in part of the neighbours' states, so its weight in the filled states and at the Fermi level can be too high.", "The remaining notes are on the crystal's structure and ground state.", "The crystal lies 9 meV per atom above another structure of this formula, one built by analogy with a form of SmCoC₂, in space group Cc.", "A real form can lie above another if it is made at high pressure or temperature. DFT can also misrank two forms, as r²SCAN puts rutile above anatase, and hcp Co above bcc.", "Tb is calculated as trivalent, with its 4f electrons held in the core, so their moment and levels are left out. Its PAW file is pslibrary's, regenerated with an added f projector that was set by agreement with VASP.", "r²SCAN puts the magnetic metals Cr, Fe and Co too low in energy beside many of their compounds, so one that has been made can seem unstable, most of all where that element is among its competing phases."], "values": {"filled_shells": {"Tb 5d": {"electrons_per_atom": 2.0, "centre_eV": -3.85, "lower_mark_eV": -10.4, "upper_mark_eV": -0.9}, "Co 3d": {"electrons_per_atom": 7.8, "centre_eV": -1.83, "lower_mark_eV": -4.6, "upper_mark_eV": -0.5}, "C 2p": {"electrons_per_atom": 3.3, "centre_eV": -5.13, "lower_mark_eV": -10.0, "upper_mark_eV": -1.7}}, "states_at_the_fermi_level_per_eV_per_atom": 0.33, "mean_states_per_eV_per_atom_in_ranges_from_the_fermi_level": {"−1.5 to 0 eV": 0.71, "−0.3 to 0 eV": 0.37, "0 to 0.3 eV": 0.33, "0 to 1.5 eV": 0.3}, "shares_at_the_fermi_level_percent": {"Co 3d": 57, "C 2p": 18, "Tb 5d": 18, "the rest": 6}, "states_at_the_fermi_level_per_eV_per_atom_of_its_element": {"Tb 5d": 0.24, "Co 3d": 0.77, "C 2p": 0.12}}, "structure": {"cell": {"a": 3.596, "b": 4.472, "c": 5.969}, "sites": [["Tb", "2a", 0, 0, 0], ["Co", "2b", 0.5, 0, 0.3851], ["C", "4e", 0.5, 0.1538, 0.693]], "relaxed_in": "r²SCAN", "starting_structure": "a calculated one from the Materials Project"}, "ground_state": {"method": "r²SCAN", "program": "our DFT code", "energy_above_hull_meV_per_atom": 9, "magnetic_order_without_4f_moments": "none"}, "notes_on_the_results": {"notes": ["Within 1.5 eV of the Fermi level the density of states, per eV and atom and averaged over about 0.1 eV, is highest (1.19) at −1.15 eV. It stays above half of that from −1.88 to −0.88 eV, which reaches beyond those 1.5 eV. Within 1.5 eV of the Fermi level it is lowest (0.20) at the upper end of that range."]}, "run_times": {"this_property": ["Our DFT code, r²SCAN single point with density of states (4 atoms, 10×10×10 k-mesh, 18×18×18 k-mesh for the density of states): 63 s on 4 vCPUs (AMD EPYC)."]}}